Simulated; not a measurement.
{"formula": "ScHfGa4", "space_group": "Immm", "property": "orbital make-up of the electronic states", "method": {"name": "r²SCAN, with Löwdin's projections of the states", "program": "our DFT code", "known_error": "In our tests on 61 crystals, our DFT code and VASP agreed within 0.05 eV on a centre and 1 point on a share nine times in ten, but another choice of orbitals often changes a share by 10 to 60% of itself, and typically moves a centre by 0.1 eV, or by 0.3 for an early metal's d and 0.7 for a metal's p."}, "notes": ["Our DFT code projects the states on free atoms' orbitals, made orthogonal by Löwdin's method, and our own script averages over energy, so counts and shares are approximate.", "A shell's centre is the mean energy of the middle 80% of its filled states, over all its element's atoms, and its marks are the means around their 10% and 90% points. Its count includes its share of the bonds, so a formally empty shell has one too.", "Energies are from the Fermi level, and states are counted down to −17 eV. A shell may have gaps between its marks, so its centre is a mean and needn't be a level. Weight in a distant band can pull a mark far out, and the centre too.", "Densities of states are of both spins, and are converged to about 5%, except beside narrow peaks and in dips. Those at the Fermi level are averaged over about 0.1 eV, so beside a steep edge they take in its tail.", "The rest of the states lies in shells that aren't named, such as most elements' outer s, or in no orbital, as between the atoms. Most metals' empty p shells aren't projected on, so their neighbours' counts and shares take in part of that weight.", "The d shell of Sc is wide enough to take in part of the neighbours' states, so its weight in the filled states and at the Fermi level can be too high.", "These states are calculated without spin–orbit coupling, which would split Hf 5d."], "structure": {"cell": {"a": 4.257, "b": 6.544, "c": 7.388}, "sites": [["Sc", "2a", 0, 0, 0], ["Hf", "2d", 0.5, 0, 0.5], ["Ga", "8l", 0, 0.2535, 0.3337]], "relaxed_in": "r²SCAN", "starting_structure": "a calculated one from the Alexandria database"}, "values": {"filled_shells": {"Sc 3d": {"electrons_per_atom": 2.0, "centre_eV": -2.25, "lower_mark_eV": -6.8, "upper_mark_eV": -0.4}, "Hf 5d": {"electrons_per_atom": 3.2, "centre_eV": -2.73, "lower_mark_eV": -7.4, "upper_mark_eV": -0.6}, "Ga 4s": {"electrons_per_atom": 0.9, "centre_eV": -7.98, "lower_mark_eV": -10.7, "upper_mark_eV": -3.6}, "Ga 4p": {"electrons_per_atom": 2.3, "centre_eV": -4.17, "lower_mark_eV": -8.9, "upper_mark_eV": -1.3}}, "states_at_the_fermi_level_per_eV_per_atom": 0.27, "mean_states_per_eV_per_atom_in_ranges_from_the_fermi_level": {"−1.5 to 0 eV": 0.36, "−0.3 to 0 eV": 0.28, "0 to 0.3 eV": 0.29, "0 to 1.5 eV": 0.61}, "shares_at_the_fermi_level_percent": {"Sc 3d": 30, "Ga 4p": 30, "Hf 5d": 27, "Ga 4s": 9, "the rest": 4}, "states_at_the_fermi_level_per_eV_per_atom_of_its_element": {"Sc 3d": 0.49, "Hf 5d": 0.44, "Ga 4s": 0.038, "Ga 4p": 0.12}}, "ground_state": {"method": "r²SCAN", "program": "our DFT code", "energy_above_hull_meV_per_atom": 66, "magnetic_order": "none"}, "notes_on_the_results": {"notes": ["Within 1.5 eV of the Fermi level the density of states, per eV and atom and averaged over about 0.1 eV, is highest (1.14) at +1.40 eV. Within 1.5 eV of the Fermi level it is lowest (0.27) at −0.65 eV."]}, "run_times": {"this_property": ["Our DFT code, r²SCAN single point with density of states (6 atoms, 10×10×10 k-mesh, 18×18×18 k-mesh for the density of states): 27 s on 16 vCPUs (AMD EPYC)."]}}